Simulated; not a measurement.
{"material": "amorphous Be₀.₇Y₀.₃O₁.₁₅ on GaN", "family": "amorphous insulators on GaN and silicon carbide", "design": {"channel": "GaN", "host": "Be", "guest": "Y", "share": 0.3, "nitrogen": 0}, "what": "one periodic stack of amorphous Be₀.₇Y₀.₃O₁.₁₅ and GaN(0001), with two interfaces", "formula": "Be42Ga120Y18H18N120O78", "method": "Quenched from the melt with the learned potential PET-MAD, and partly relaxed in r²SCAN with the channel's inner planes held. The barriers use this stack's line-up, HSE06 edges for the channel, and dielectric-dependent PBE0 edges for the vibrating glass. The channel is two mirrored halves, whose backs are capped with hydrogen and face each other across a gap.", "check_against_measurements": {"summary": "Barriers for holes were compared with 18 photoemission values from three groups, mostly of simple oxides on GaN. A change of insulator within one group's values was 0.63 eV off, against 1.03 eV for predicting no change, but among the metal oxides alone it was hardly better than predicting no change. Barriers for electrons failed the same check (1.6 eV off, no better than no change), and oxynitrides, the interface's own dipole and the other properties are unchecked.", "properties": {"barrier for holes": {"bar": "missed, with an error in a change of 0.63 eV, where 0.5 was allowed and predicting no change gives 1.03", "least_change_taken_as_resolved": "0.65 eV"}}, "failed": {"barrier for electrons": "an error in a change of 1.63 eV, against a bar of 0.50 and 1.60 for predicting no change"}}, "known_limit": "Against 12 measured cases on GaN and SiC, ten of this method's conduction edges were within about 0.8 eV, as often high as low. MgO's was about 3 eV too low, and that of an oxide of Al and Ti 1.5 eV too high. So a change in the barrier for electrons between insulators was no better than predicting none.", "caveats": ["By our own rule, a cell is partly crystallised if its cations' strongest Bragg peak is over half a perfect crystal's. Glassy ones have 0.15 to 0.4 of it, and some lie between.", "The hybrid's gaps of these glasses can miss those of real films by about 2 eV either way. Silica's is 9.9 eV against a measured 8.9 (Afanas'ev and Stesmans, 2000), and MgO's barriers on GaN are 2.3 eV for holes and 0.1 for electrons, against a measured 1.2 and 2.8 (Supardan and colleagues, 2019)."], "quench_ps": 13.8, "partly_crystallised": false, "strongest_bragg_peak_of_the_cations": 0.206, "barriers_ev": {"electrons": 2.442, "holes": 1.346}, "r2scan_gap_at_one_k_point_ev": 2.194, "largest_force_left_ev_angstrom": 0.098, "structure_from_learned_potential": {"lattice_angstrom": [[9.567, 5.524, 0.0], [-9.567, 5.524, 0.0], [0.0, 0.0, 44.544]], "sites_fractional": [["Ga", 0.0028, 0.5004, 0.6303], ["Ga", 0.1711, 0.8311, 0.6255], ["Ga", 0.0064, 0.9941, 0.6329], ["Ga", 0.1675, 0.3315, 0.6315], ["Ga", 0.337, 0.6677, 0.6263], ["Ga", 0.3367, 0.1724, 0.6283], ["Ga", 0.5033, 0.5035, 0.6287], ["Ga", 0.6721, 0.8305, 0.6307], ["Ga", 0.501, 0.9984, 0.628], ["Ga", 0.6637, 0.3334, 0.6323], ["Ga", 0.8347, 0.6626, 0.6279], ["Ga", 0.827, 0.1586, 0.6306], ["N", 0.1671, 0.6623, 0.6133], ["N", 0.3365, 0.0033, 0.6149], ["N", 0.1647, 0.1643, 0.6161], ["N", 0.3331, 0.4969, 0.6155], ["N", 0.5081, 0.8355, 0.6146], ["N", 0.5031, 0.3376, 0.6144], ["N", 0.6691, 0.6663, 0.6142], ["N", 0.8402, 0.9981, 0.6172], ["N", 0.6661, 0.1679, 0.6159], ["N", 0.8335, 0.4942, 0.6159], ["N", 0.002, 0.8305, 0.615], ["N", 0.9974, 0.3289, 0.6175], ["Ga", 0.1659, 0.6652, 0.5703], ["Ga", 0.3344, 0.0013, 0.5709], ["Ga", 0.1656, 0.1661, 0.5721], ["Ga", 0.3331, 0.4986, 0.5714], ["Ga", 0.5021, 0.8341, 0.5711], ["Ga", 0.5012, 0.3343, 0.5713], ["Ga", 0.6666, 0.6668, 0.5711], ["Ga", 0.8346, 0.9996, 0.5726], ["Ga", 0.6671, 0.1679, 0.5719], ["Ga", 0.833, 0.4984, 0.5719], ["Ga", 0.9995, 0.8336, 0.5712], ["Ga", 0.9997, 0.3327, 0.5726], ["N", 0.0, 0.5, 0.5572], ["N", 0.1667, 0.8333, 0.5572], ["N", 0.0, 0.0, 0.5572], ["N", 0.1667, 0.3333, 0.5572], ["N", 0.3333, 0.6667, 0.5572], ["N", 0.3333, 0.1667, 0.5572], ["N", 0.5, 0.5, 0.5572], ["N", 0.6667, 0.8333, 0.5572], ["N", 0.5, 0.0, 0.5572], ["N", 0.6667, 0.3333, 0.5572], ["N", 0.8333, 0.6667, 0.5572], ["N", 0.8333, 0.1667, 0.5572], ["Ga", 0.0, 0.5, 0.5133], ["Ga", 0.1667, 0.8333, 0.5133], ["Ga", 0.0, 0.0, 0.5133], ["Ga", 0.1667, 0.3333, 0.5133], ["Ga", 0.3333, 0.6667, 0.5133], ["Ga", 0.3333, 0.1667, 0.5133], ["Ga", 0.5, 0.5, 0.5133], ["Ga", 0.6667, 0.8333, 0.5133], ["Ga", 0.5, 0.0, 0.5133], ["Ga", 0.6667, 0.3333, 0.5133], ["Ga", 0.8333, 0.6667, 0.5133], ["Ga", 0.8333, 0.1667, 0.5133], ["N", 0.1667, 0.6667, 0.4989], ["N", 0.3333, 1.0, 0.4989], ["N", 0.1667, 0.1667, 0.4989], ["N", 0.3333, 0.5, 0.4989], ["N", 0.5, 0.8333, 0.4989], ["N", 0.5, 0.3333, 0.4989], ["N", 0.6667, 0.6667, 0.4989], ["N", 0.8333, 1.0, 0.4989], ["N", 0.6667, 0.1667, 0.4989], ["N", 0.8333, 0.5, 0.4989], ["N", 0.0, 0.8333, 0.4989], ["N", 1.0, 0.3333, 0.4989], ["Ga", 0.1667, 0.6667, 0.455], ["Ga", 0.3333, 1.0, 0.455], ["Ga", 0.1667, 0.1667, 0.455], ["Ga", 0.3333, 0.5, 0.455], ["Ga", 0.5, 0.8333, 0.455], ["Ga", 0.5, 0.3333, 0.455], ["Ga", 0.6667, 0.6667, 0.455], ["Ga", 0.8333, 1.0, 0.455], ["Ga", 0.6667, 0.1667, 0.455], ["Ga", 0.8333, 0.5, 0.455], ["Ga", 0.0, 0.8333, 0.455], ["Ga", 1.0, 0.3333, 0.455], ["N", 0.0, 0.5, 0.4406], ["N", 0.1667, 0.8333, 0.4406], ["N", 0.0, 0.0, 0.4406], ["N", 0.1667, 0.3333, 0.4406], ["N", 0.3333, 0.6667, 0.4406], ["N", 0.3333, 0.1667, 0.4406], ["N", 0.5, 0.5, 0.4406], ["N", 0.6667, 0.8333, 0.4406], ["N", 0.5, 0.0, 0.4406], ["N", 0.6667, 0.3333, 0.4406], ["N", 0.8333, 0.6667, 0.4406], ["N", 0.8333, 0.1667, 0.4406], ["Ga", 0.0, 0.5, 0.3967], ["Ga", 0.1667, 0.8333, 0.3967], ["Ga", 0.0, 0.0, 0.3967], ["Ga", 0.1667, 0.3333, 0.3967], ["Ga", 0.3333, 0.6667, 0.3967], ["Ga", 0.3333, 0.1667, 0.3967], ["Ga", 0.5, 0.5, 0.3967], ["Ga", 0.6667, 0.8333, 0.3967], ["Ga", 0.5, 0.0, 0.3967], ["Ga", 0.6667, 0.3333, 0.3967], ["Ga", 0.8333, 0.6667, 0.3967], ["Ga", 0.8333, 0.1667, 0.3967], ["N", 0.1667, 0.6667, 0.3823], ["N", 0.3333, 1.0, 0.3823], ["N", 0.1667, 0.1667, 0.3823], ["N", 0.3333, 0.5, 0.3823], ["N", 0.5, 0.8333, 0.3823], ["N", 0.5, 0.3333, 0.3823], ["N", 0.6667, 0.6667, 0.3823], ["N", 0.8333, 1.0, 0.3823], ["N", 0.6667, 0.1667, 0.3823], ["N", 0.8333, 0.5, 0.3823], ["N", 0.0, 0.8333, 0.3823], ["N", 1.0, 0.3333, 0.3823], ["H", 0.3333, 1.0, 0.3594], ["H", 0.1667, 0.1667, 0.3594], ["H", 0.3333, 0.5, 0.3594], ["H", 0.5, 0.8333, 0.3594], ["H", 0.6667, 0.6667, 0.3594], ["H", 0.6667, 0.1667, 0.3594], ["H", 0.8333, 0.5, 0.3594], ["H", 0.0, 0.8333, 0.3594], ["H", 1.0, 0.3333, 0.3594], ["Ga", 0.0016, 0.498, 0.9988], ["Ga", 0.1606, 0.8309, 0.0022], ["Ga", 0.9914, 0.988, 0.9977], ["Ga", 0.1646, 0.3288, 0.9982], ["Ga", 0.3362, 0.6735, 0.9979], ["Ga", 0.3295, 0.1667, 0.0006], ["Ga", 0.504, 0.5088, 0.0003], ["Ga", 0.6693, 0.8368, 0.0014], ["Ga", 0.5036, 0.0022, 0.0015], ["Ga", 0.6659, 0.3309, 0.001], ["Ga", 0.83, 0.66, 0.9999], ["Ga", 0.8329, 0.1657, 0.0016], ["N", 0.1675, 0.666, 0.0141], ["N", 0.3325, 0.9985, 0.0137], ["N", 0.1587, 0.1594, 0.0136], ["N", 0.3312, 0.5025, 0.0125], ["N", 0.4993, 0.8334, 0.0148], ["N", 0.499, 0.3358, 0.014], ["N", 0.6706, 0.6706, 0.0152], ["N", 0.8364, 0.0018, 0.0152], ["N", 0.6661, 0.166, 0.0161], ["N", 0.8354, 0.4968, 0.0144], ["N", 0.9951, 0.8275, 0.0152], ["N", 0.0018, 0.3338, 0.0138], ["Ga", 0.1671, 0.666, 0.058], ["Ga", 0.3334, 1.0, 0.0583], ["Ga", 0.1646, 0.1653, 0.0576], ["Ga", 0.3327, 0.5005, 0.0573], ["Ga", 0.4995, 0.8327, 0.0584], ["Ga", 0.5001, 0.3339, 0.058], ["Ga", 0.6676, 0.6673, 0.0586], ["Ga", 0.8346, 0.0003, 0.0584], ["Ga", 0.6669, 0.1668, 0.0591], ["Ga", 0.8344, 0.4999, 0.0581], ["Ga", 0.9989, 0.833, 0.0585], ["Ga", 0.0008, 0.334, 0.0579], ["N", 0.0, 0.5, 0.0727], ["N", 0.1667, 0.8333, 0.0727], ["N", 0.0, 0.0, 0.0727], ["N", 0.1667, 0.3333, 0.0727], ["N", 0.3333, 0.6667, 0.0727], ["N", 0.3333, 0.1667, 0.0727], ["N", 0.5, 0.5, 0.0727], ["N", 0.6667, 0.8333, 0.0727], ["N", 0.5, 0.0, 0.0727], ["N", 0.6667, 0.3333, 0.0727], ["N", 0.8333, 0.6667, 0.0727], ["N", 0.8333, 0.1667, 0.0727], ["Ga", 0.0, 0.5, 0.1166], ["Ga", 0.1667, 0.8333, 0.1166], ["Ga", 0.0, 0.0, 0.1166], ["Ga", 0.1667, 0.3333, 0.1166], ["Ga", 0.3333, 0.6667, 0.1166], ["Ga", 0.3333, 0.1667, 0.1166], ["Ga", 0.5, 0.5, 0.1166], ["Ga", 0.6667, 0.8333, 0.1166], ["Ga", 0.5, 0.0, 0.1166], ["Ga", 0.6667, 0.3333, 0.1166], ["Ga", 0.8333, 0.6667, 0.1166], ["Ga", 0.8333, 0.1667, 0.1166], ["N", 0.1667, 0.6667, 0.131], ["N", 0.3333, 1.0, 0.131], ["N", 0.1667, 0.1667, 0.131], ["N", 0.3333, 0.5, 0.131], ["N", 0.5, 0.8333, 0.131], ["N", 0.5, 0.3333, 0.131], ["N", 0.6667, 0.6667, 0.131], ["N", 0.8333, 1.0, 0.131], ["N", 0.6667, 0.1667, 0.131], ["N", 0.8333, 0.5, 0.131], ["N", 0.0, 0.8333, 0.131], ["N", 1.0, 0.3333, 0.131], ["Ga", 0.1667, 0.6667, 0.1749], ["Ga", 0.3333, 1.0, 0.1749], ["Ga", 0.1667, 0.1667, 0.1749], ["Ga", 0.3333, 0.5, 0.1749], ["Ga", 0.5, 0.8333, 0.1749], ["Ga", 0.5, 0.3333, 0.1749], ["Ga", 0.6667, 0.6667, 0.1749], ["Ga", 0.8333, 1.0, 0.1749], ["Ga", 0.6667, 0.1667, 0.1749], ["Ga", 0.8333, 0.5, 0.1749], ["Ga", 0.0, 0.8333, 0.1749], ["Ga", 1.0, 0.3333, 0.1749], ["N", 0.0, 0.5, 0.1893], ["N", 0.1667, 0.8333, 0.1893], ["N", 0.0, 0.0, 0.1893], ["N", 0.1667, 0.3333, 0.1893], ["N", 0.3333, 0.6667, 0.1893], ["N", 0.3333, 0.1667, 0.1893], ["N", 0.5, 0.5, 0.1893], ["N", 0.6667, 0.8333, 0.1893], ["N", 0.5, 0.0, 0.1893], ["N", 0.6667, 0.3333, 0.1893], ["N", 0.8333, 0.6667, 0.1893], ["N", 0.8333, 0.1667, 0.1893], ["Ga", 0.0, 0.5, 0.2332], ["Ga", 0.1667, 0.8333, 0.2332], ["Ga", 0.0, 0.0, 0.2332], ["Ga", 0.1667, 0.3333, 0.2332], ["Ga", 0.3333, 0.6667, 0.2332], ["Ga", 0.3333, 0.1667, 0.2332], ["Ga", 0.5, 0.5, 0.2332], ["Ga", 0.6667, 0.8333, 0.2332], ["Ga", 0.5, 0.0, 0.2332], ["Ga", 0.6667, 0.3333, 0.2332], ["Ga", 0.8333, 0.6667, 0.2332], ["Ga", 0.8333, 0.1667, 0.2332], ["N", 0.1667, 0.6667, 0.2476], ["N", 0.3333, 1.0, 0.2476], ["N", 0.1667, 0.1667, 0.2476], ["N", 0.3333, 0.5, 0.2476], ["N", 0.5, 0.8333, 0.2476], ["N", 0.5, 0.3333, 0.2476], ["N", 0.6667, 0.6667, 0.2476], ["N", 0.8333, 1.0, 0.2476], ["N", 0.6667, 0.1667, 0.2476], ["N", 0.8333, 0.5, 0.2476], ["N", 0.0, 0.8333, 0.2476], ["N", 1.0, 0.3333, 0.2476], ["H", 0.3333, 1.0, 0.2705], ["H", 0.1667, 0.1667, 0.2705], ["H", 0.3333, 0.5, 0.2705], ["H", 0.5, 0.8333, 0.2705], ["H", 0.6667, 0.6667, 0.2705], ["H", 0.6667, 0.1667, 0.2705], ["H", 0.8333, 0.5, 0.2705], ["H", 0.0, 0.8333, 0.2705], ["H", 1.0, 0.3333, 0.2705], ["O", 0.9819, 0.1284, 0.8532], ["O", 0.3692, 0.4344, 0.7749], ["O", 0.0432, 0.9773, 0.674], ["O", 0.8313, 0.4769, 0.828], ["Be", 0.8722, 0.0054, 0.8788], ["O", 0.7489, 0.6884, 0.7171], ["Be", 0.1924, 0.826, 0.7279], ["Be", 0.7464, 0.9517, 0.785], ["O", 0.8173, 0.6256, 0.9582], ["Be", 0.7163, 0.4739, 0.8916], ["Be", 0.4743, 0.4011, 0.8019], ["Y", 0.8027, 0.9215, 0.7158], ["Be", 0.8738, 0.1759, 0.858], ["O", 0.3527, 0.2108, 0.6688], ["O", 0.7743, 0.4766, 0.766], ["O", 0.884, 0.987, 0.7691], ["O", 0.0709, 0.2889, 0.777], ["O", 0.1587, 0.4264, 0.7284], ["O", 0.3362, 0.7396, 0.9561], ["O", 0.0174, 0.5202, 0.6723], ["O", 0.9349, 0.9085, 0.9592], ["O", 0.6807, 0.3162, 0.9602], ["O", 0.6658, 0.869, 0.9614], ["O", 0.1497, 0.0237, 0.8141], ["Be", 0.0806, 0.739, 0.8936], ["O", 0.311, 0.2989, 0.885], ["O", 0.1318, 0.8078, 0.9595], ["Be", 0.9661, 0.7846, 0.9454], ["Y", 0.4613, 0.8685, 0.7524], ["Y", 0.9619, 0.3125, 0.6997], ["Be", 0.7772, 0.5494, 0.7999], ["Be", 0.2732, 0.4222, 0.8829], ["O", 0.4306, 0.4244, 0.833], ["Be", 0.1365, 0.6812, 0.78], ["Y", 0.9249, 0.92, 0.8217], ["O", 0.8456, 0.0348, 0.9153], ["O", 0.5221, 0.5209, 0.6718], ["O", 0.8565, 0.7035, 0.8155], ["Y", 0.2403, 0.9006, 0.8441], ["O", 0.1048, 0.6023, 0.9002], ["O", 0.1839, 0.1714, 0.754], ["Y", 0.2226, 0.2478, 0.8384], ["Be", 0.6813, 0.1768, 0.9495], ["Be", 0.4077, 0.2294, 0.8778], ["Y", 0.5939, 0.5136, 0.7471], ["O", 0.688, 0.8106, 0.6716], ["Be", 0.0118, 0.1385, 0.7574], ["O", 0.8603, 0.322, 0.7409], ["O", 0.4906, 0.9769, 0.6707], ["O", 0.985, 0.326, 0.918], ["O", 0.0269, 0.7372, 0.7078], ["Be", 0.844, 0.7534, 0.8928], ["Y", 0.619, 0.6344, 0.8409], ["Be", 0.8425, 0.3125, 0.9002], ["O", 0.2026, 0.8229, 0.7626], ["O", 0.5249, 0.5429, 0.96], ["Y", 0.4653, 0.1347, 0.7007], ["O", 0.1993, 0.4411, 0.8558], ["Be", 0.64, 0.0087, 0.6849], ["Be", 0.7472, 0.4558, 0.9406], ["O", 0.979, 0.7755, 0.911], ["O", 0.404, 0.7052, 0.7905], ["O", 0.3205, 0.159, 0.9597], ["O", 0.5608, 0.8771, 0.912], ["Be", 0.1402, 0.3901, 0.9321], ["Be", 0.6113, 0.7626, 0.9028], ["Be", 0.8007, 0.8954, 0.9408], ["Be", 0.7358, 0.3297, 0.8459], ["Be", 0.9969, 0.4931, 0.9238], ["O", 0.6396, 0.1968, 0.8248], ["O", 0.655, 0.0177, 0.7802], ["O", 0.2765, 0.4829, 0.914], ["Be", 0.4727, 0.1602, 0.8219], ["O", 0.6922, 0.1707, 0.9115], ["O", 0.6313, 0.9574, 0.7168], ["O", 0.1889, 0.8188, 0.6668], ["O", 0.53, 0.0212, 0.9585], ["O", 0.7857, 0.1271, 0.6719], ["Be", 0.3417, 0.8197, 0.6805], ["O", 0.4588, 0.3364, 0.7165], ["O", 0.1693, 0.3147, 0.9573], ["O", 0.23, 0.9892, 0.7139], ["O", 0.6196, 0.323, 0.6726], ["O", 0.1704, 0.6763, 0.8132], ["O", 0.7279, 0.7514, 0.9197], ["Be", 0.9029, 0.1764, 0.9337], ["Be", 0.6942, 0.0269, 0.9015], ["Be", 0.0799, 0.671, 0.6831], ["O", 0.8664, 0.3091, 0.8637], ["O", 0.0369, 0.7147, 0.858], ["O", 0.4812, 0.6495, 0.74], ["Be", 0.5021, 0.3686, 0.6817], ["O", 0.0555, 0.5341, 0.9577], ["O", 0.1689, 0.339, 0.6732], ["Be", 0.3203, 0.7092, 0.8175], ["O", 0.6998, 0.8584, 0.8136], ["Y", 0.3379, 0.5535, 0.701], ["O", 0.8161, 0.1703, 0.961], ["O", 0.7348, 0.0369, 0.8669], ["Be", 0.5924, 0.2222, 0.8979], ["O", 0.4435, 0.1773, 0.9074], ["O", 0.9772, 0.1342, 0.7201], ["O", 0.3703, 0.143, 0.8493], ["O", 0.4847, 0.0875, 0.7463], ["Y", 0.0484, 0.5163, 0.8497], ["O", 0.0509, 0.5393, 0.7647], ["O", 0.6308, 0.4708, 0.9205], ["Be", 0.1202, 0.8978, 0.688], ["Y", 0.3902, 0.3533, 0.9333], ["Be", 0.2196, 0.3182, 0.7665], ["O", 0.5139, 0.6657, 0.8792], ["Be", 0.8707, 0.6841, 0.7004], ["O", 0.8127, 0.6515, 0.6684], ["Be", 0.1733, 0.6892, 0.9547], ["O", 0.3039, 0.7869, 0.7143], ["O", 0.7692, 0.6081, 0.8716], ["O", 0.842, 0.4483, 0.9132], ["Be", 0.6797, 0.6646, 0.6802], ["Y", 0.3288, 0.992, 0.9358], ["O", 0.8523, 0.8647, 0.8686], ["O", 0.3799, 0.7905, 0.8475], ["Y", 0.5804, 0.9638, 0.8291], ["O", 0.6223, 0.5352, 0.7953], ["Be", 0.0686, 0.4084, 0.7578], ["Be", 0.8802, 0.634, 0.845], ["Y", 0.1869, 0.1771, 0.7036], ["Be", 0.899, 0.465, 0.7552], ["Y", 0.2837, 0.0528, 0.773], ["Be", 0.669, 0.6079, 0.9403], ["O", 0.4669, 0.2535, 0.793], ["O", 0.4037, 0.9956, 0.808], ["O", 0.3459, 0.6915, 0.6666], ["O", 0.2561, 0.8673, 0.8944], ["Be", 0.4085, 0.5918, 0.7714], ["Y", 0.6622, 0.2256, 0.7749], ["Be", 0.5462, 0.8867, 0.9477], ["Y", 0.3419, 0.7033, 0.8954], ["O", 0.6409, 0.3318, 0.8729]]}, "structure_after_r2scan": {"lattice_angstrom": [[9.567, 5.524, 0.0], [-9.567, 5.524, 0.0], [0.0, 0.0, 44.544]], "sites_fractional": [["Ga", 0.0024, 0.5008, 0.631], ["Ga", 0.1697, 0.831, 0.6258], ["Ga", 0.0054, 0.9936, 0.6326], ["Ga", 0.1664, 0.3317, 0.6318], ["Ga", 0.3363, 0.6676, 0.6269], ["Ga", 0.3352, 0.1728, 0.6286], ["Ga", 0.5029, 0.5035, 0.629], ["Ga", 0.6711, 0.8305, 0.6312], ["Ga", 0.4994, 0.9981, 0.6279], ["Ga", 0.6622, 0.3325, 0.6324], ["Ga", 0.8335, 0.6623, 0.6282], ["Ga", 0.8255, 0.1587, 0.6307], ["N", 0.1667, 0.6624, 0.6136], ["N", 0.335, 0.0034, 0.6149], ["N", 0.1637, 0.1648, 0.6161], ["N", 0.3326, 0.4971, 0.6158], ["N", 0.507, 0.8351, 0.6147], ["N", 0.5023, 0.3378, 0.6145], ["N", 0.6684, 0.6665, 0.6144], ["N", 0.8389, 0.9981, 0.6173], ["N", 0.6646, 0.1674, 0.6158], ["N", 0.8329, 0.494, 0.6162], ["N", 0.0009, 0.8299, 0.6149], ["N", 0.9965, 0.3293, 0.6178], ["Ga", 0.1659, 0.6651, 0.5706], ["Ga", 0.3342, 0.0014, 0.571], ["Ga", 0.1655, 0.1663, 0.5722], ["Ga", 0.3331, 0.4986, 0.5717], ["Ga", 0.502, 0.8339, 0.5712], ["Ga", 0.5012, 0.3344, 0.5714], ["Ga", 0.6665, 0.6669, 0.5712], ["Ga", 0.8345, 0.9995, 0.5727], ["Ga", 0.6668, 0.1679, 0.5719], ["Ga", 0.8329, 0.4983, 0.5722], ["Ga", 0.9994, 0.8335, 0.5713], ["Ga", 0.9995, 0.3328, 0.5727], ["N", 0.0, 0.5, 0.5572], ["N", 0.1667, 0.8333, 0.5572], ["N", 0.0, 0.0, 0.5572], ["N", 0.1667, 0.3333, 0.5572], ["N", 0.3333, 0.6667, 0.5572], ["N", 0.3333, 0.1667, 0.5572], ["N", 0.5, 0.5, 0.5572], ["N", 0.6667, 0.8333, 0.5572], ["N", 0.5, 0.0, 0.5572], ["N", 0.6667, 0.3333, 0.5572], ["N", 0.8333, 0.6667, 0.5572], ["N", 0.8333, 0.1667, 0.5572], ["Ga", 0.0, 0.5, 0.5133], ["Ga", 0.1667, 0.8333, 0.5133], ["Ga", 0.0, 0.0, 0.5133], ["Ga", 0.1667, 0.3333, 0.5133], ["Ga", 0.3333, 0.6667, 0.5133], ["Ga", 0.3333, 0.1667, 0.5133], ["Ga", 0.5, 0.5, 0.5133], ["Ga", 0.6667, 0.8333, 0.5133], ["Ga", 0.5, 0.0, 0.5133], ["Ga", 0.6667, 0.3333, 0.5133], ["Ga", 0.8333, 0.6667, 0.5133], ["Ga", 0.8333, 0.1667, 0.5133], ["N", 0.1667, 0.6667, 0.4989], ["N", 0.3333, 1.0, 0.4989], ["N", 0.1667, 0.1667, 0.4989], ["N", 0.3333, 0.5, 0.4989], ["N", 0.5, 0.8333, 0.4989], ["N", 0.5, 0.3333, 0.4989], ["N", 0.6667, 0.6667, 0.4989], ["N", 0.8333, 1.0, 0.4989], ["N", 0.6667, 0.1667, 0.4989], ["N", 0.8333, 0.5, 0.4989], ["N", 0.0, 0.8333, 0.4989], ["N", 1.0, 0.3333, 0.4989], ["Ga", 0.1667, 0.6667, 0.455], ["Ga", 0.3333, 1.0, 0.455], ["Ga", 0.1667, 0.1667, 0.455], ["Ga", 0.3333, 0.5, 0.455], ["Ga", 0.5, 0.8333, 0.455], ["Ga", 0.5, 0.3333, 0.455], ["Ga", 0.6667, 0.6667, 0.455], ["Ga", 0.8333, 1.0, 0.455], ["Ga", 0.6667, 0.1667, 0.455], ["Ga", 0.8333, 0.5, 0.455], ["Ga", 0.0, 0.8333, 0.455], ["Ga", 1.0, 0.3333, 0.455], ["N", 0.0, 0.5, 0.4406], ["N", 0.1667, 0.8333, 0.4406], ["N", 0.0, 0.0, 0.4406], ["N", 0.1667, 0.3333, 0.4406], ["N", 0.3333, 0.6667, 0.4406], ["N", 0.3333, 0.1667, 0.4406], ["N", 0.5, 0.5, 0.4406], ["N", 0.6667, 0.8333, 0.4406], ["N", 0.5, 0.0, 0.4406], ["N", 0.6667, 0.3333, 0.4406], ["N", 0.8333, 0.6667, 0.4406], ["N", 0.8333, 0.1667, 0.4406], ["Ga", 0.0, 0.5, 0.3967], ["Ga", 0.1667, 0.8333, 0.3967], ["Ga", 0.0, 0.0, 0.3967], ["Ga", 0.1667, 0.3333, 0.3967], ["Ga", 0.3333, 0.6667, 0.3967], ["Ga", 0.3333, 0.1667, 0.3967], ["Ga", 0.5, 0.5, 0.3967], ["Ga", 0.6667, 0.8333, 0.3967], ["Ga", 0.5, 0.0, 0.3967], ["Ga", 0.6667, 0.3333, 0.3967], ["Ga", 0.8333, 0.6667, 0.3967], ["Ga", 0.8333, 0.1667, 0.3967], ["N", 0.1667, 0.6667, 0.3823], ["N", 0.3333, 1.0, 0.3823], ["N", 0.1667, 0.1667, 0.3823], ["N", 0.3333, 0.5, 0.3823], ["N", 0.5, 0.8333, 0.3823], ["N", 0.5, 0.3333, 0.3823], ["N", 0.6667, 0.6667, 0.3823], ["N", 0.8333, 1.0, 0.3823], ["N", 0.6667, 0.1667, 0.3823], ["N", 0.8333, 0.5, 0.3823], ["N", 0.0, 0.8333, 0.3823], ["N", 1.0, 0.3333, 0.3823], ["H", 0.3333, 1.0, 0.3594], ["H", 0.1667, 0.1667, 0.3594], ["H", 0.3333, 0.5, 0.3594], ["H", 0.5, 0.8333, 0.3594], ["H", 0.6667, 0.6667, 0.3594], ["H", 0.6667, 0.1667, 0.3594], ["H", 0.8333, 0.5, 0.3594], ["H", 0.0, 0.8333, 0.3594], ["H", 1.0, 0.3333, 0.3594], ["Ga", 0.0016, 0.5005, 0.999], ["Ga", 0.1606, 0.8331, 0.0022], ["Ga", 0.9912, 0.9902, 0.9979], ["Ga", 0.1643, 0.3307, 0.9981], ["Ga", 0.3353, 0.6753, 0.9975], ["Ga", 0.3299, 0.1696, 0.0005], ["Ga", 0.5033, 0.5107, 0.0002], ["Ga", 0.6692, 0.839, 0.0014], ["Ga", 0.5035, 0.0041, 0.0014], ["Ga", 0.6659, 0.3334, 0.001], ["Ga", 0.8294, 0.6616, 0.0], ["Ga", 0.833, 0.1683, 0.0014], ["N", 0.1675, 0.6684, 0.0143], ["N", 0.3328, 0.0009, 0.0136], ["N", 0.1589, 0.1614, 0.0136], ["N", 0.3308, 0.5043, 0.0125], ["N", 0.499, 0.8351, 0.0146], ["N", 0.4993, 0.3383, 0.014], ["N", 0.6702, 0.6726, 0.0151], ["N", 0.8363, 0.0042, 0.0151], ["N", 0.6661, 0.1681, 0.0159], ["N", 0.8353, 0.4988, 0.0145], ["N", 0.9948, 0.8293, 0.0152], ["N", 0.0017, 0.336, 0.0139], ["Ga", 0.1671, 0.6664, 0.058], ["Ga", 0.3335, 0.0003, 0.0582], ["Ga", 0.1645, 0.1656, 0.0575], ["Ga", 0.3325, 0.5008, 0.0571], ["Ga", 0.4993, 0.8328, 0.0583], ["Ga", 0.5, 0.3343, 0.058], ["Ga", 0.6675, 0.6675, 0.0585], ["Ga", 0.8346, 0.0008, 0.0584], ["Ga", 0.6669, 0.167, 0.059], ["Ga", 0.8343, 0.5002, 0.0581], ["Ga", 0.9987, 0.8331, 0.0585], ["Ga", 0.0008, 0.3342, 0.0578], ["N", 0.0, 0.5, 0.0727], ["N", 0.1667, 0.8333, 0.0727], ["N", 0.0, 0.0, 0.0727], ["N", 0.1667, 0.3333, 0.0727], ["N", 0.3333, 0.6667, 0.0727], ["N", 0.3333, 0.1667, 0.0727], ["N", 0.5, 0.5, 0.0727], ["N", 0.6667, 0.8333, 0.0727], ["N", 0.5, 0.0, 0.0727], ["N", 0.6667, 0.3333, 0.0727], ["N", 0.8333, 0.6667, 0.0727], ["N", 0.8333, 0.1667, 0.0727], ["Ga", 0.0, 0.5, 0.1166], ["Ga", 0.1667, 0.8333, 0.1166], ["Ga", 0.0, 0.0, 0.1166], ["Ga", 0.1667, 0.3333, 0.1166], ["Ga", 0.3333, 0.6667, 0.1166], ["Ga", 0.3333, 0.1667, 0.1166], ["Ga", 0.5, 0.5, 0.1166], ["Ga", 0.6667, 0.8333, 0.1166], ["Ga", 0.5, 0.0, 0.1166], ["Ga", 0.6667, 0.3333, 0.1166], ["Ga", 0.8333, 0.6667, 0.1166], ["Ga", 0.8333, 0.1667, 0.1166], ["N", 0.1667, 0.6667, 0.131], ["N", 0.3333, 1.0, 0.131], ["N", 0.1667, 0.1667, 0.131], ["N", 0.3333, 0.5, 0.131], ["N", 0.5, 0.8333, 0.131], ["N", 0.5, 0.3333, 0.131], ["N", 0.6667, 0.6667, 0.131], ["N", 0.8333, 1.0, 0.131], ["N", 0.6667, 0.1667, 0.131], ["N", 0.8333, 0.5, 0.131], ["N", 0.0, 0.8333, 0.131], ["N", 1.0, 0.3333, 0.131], ["Ga", 0.1667, 0.6667, 0.1749], ["Ga", 0.3333, 1.0, 0.1749], ["Ga", 0.1667, 0.1667, 0.1749], ["Ga", 0.3333, 0.5, 0.1749], ["Ga", 0.5, 0.8333, 0.1749], ["Ga", 0.5, 0.3333, 0.1749], ["Ga", 0.6667, 0.6667, 0.1749], ["Ga", 0.8333, 1.0, 0.1749], ["Ga", 0.6667, 0.1667, 0.1749], ["Ga", 0.8333, 0.5, 0.1749], ["Ga", 0.0, 0.8333, 0.1749], ["Ga", 1.0, 0.3333, 0.1749], ["N", 0.0, 0.5, 0.1893], ["N", 0.1667, 0.8333, 0.1893], ["N", 0.0, 0.0, 0.1893], ["N", 0.1667, 0.3333, 0.1893], ["N", 0.3333, 0.6667, 0.1893], ["N", 0.3333, 0.1667, 0.1893], ["N", 0.5, 0.5, 0.1893], ["N", 0.6667, 0.8333, 0.1893], ["N", 0.5, 0.0, 0.1893], ["N", 0.6667, 0.3333, 0.1893], ["N", 0.8333, 0.6667, 0.1893], ["N", 0.8333, 0.1667, 0.1893], ["Ga", 0.0, 0.5, 0.2332], ["Ga", 0.1667, 0.8333, 0.2332], ["Ga", 0.0, 0.0, 0.2332], ["Ga", 0.1667, 0.3333, 0.2332], ["Ga", 0.3333, 0.6667, 0.2332], ["Ga", 0.3333, 0.1667, 0.2332], ["Ga", 0.5, 0.5, 0.2332], ["Ga", 0.6667, 0.8333, 0.2332], ["Ga", 0.5, 0.0, 0.2332], ["Ga", 0.6667, 0.3333, 0.2332], ["Ga", 0.8333, 0.6667, 0.2332], ["Ga", 0.8333, 0.1667, 0.2332], ["N", 0.1667, 0.6667, 0.2476], ["N", 0.3333, 1.0, 0.2476], ["N", 0.1667, 0.1667, 0.2476], ["N", 0.3333, 0.5, 0.2476], ["N", 0.5, 0.8333, 0.2476], ["N", 0.5, 0.3333, 0.2476], ["N", 0.6667, 0.6667, 0.2476], ["N", 0.8333, 1.0, 0.2476], ["N", 0.6667, 0.1667, 0.2476], ["N", 0.8333, 0.5, 0.2476], ["N", 0.0, 0.8333, 0.2476], ["N", 1.0, 0.3333, 0.2476], ["H", 0.3333, 1.0, 0.2705], ["H", 0.1667, 0.1667, 0.2705], ["H", 0.3333, 0.5, 0.2705], ["H", 0.5, 0.8333, 0.2705], ["H", 0.6667, 0.6667, 0.2705], ["H", 0.6667, 0.1667, 0.2705], ["H", 0.8333, 0.5, 0.2705], ["H", 0.0, 0.8333, 0.2705], ["H", 1.0, 0.3333, 0.2705], ["O", 0.98, 0.1366, 0.8526], ["O", 0.3656, 0.4371, 0.7741], ["O", 0.0444, 0.9768, 0.6734], ["O", 0.8299, 0.4831, 0.8277], ["Be", 0.8751, 0.0144, 0.8786], ["O", 0.7474, 0.6888, 0.7171], ["Be", 0.1892, 0.8283, 0.7283], ["Be", 0.7424, 0.9539, 0.7857], ["O", 0.8153, 0.6288, 0.9584], ["Be", 0.714, 0.4807, 0.8909], ["Be", 0.4697, 0.4055, 0.8011], ["Y", 0.7911, 0.918, 0.7179], ["Be", 0.8703, 0.1817, 0.8574], ["O", 0.3503, 0.2125, 0.6689], ["O", 0.7731, 0.4762, 0.7658], ["O", 0.8787, 0.9865, 0.7695], ["O", 0.0627, 0.2841, 0.7784], ["O", 0.1664, 0.4139, 0.7313], ["O", 0.3315, 0.7398, 0.9563], ["O", 0.019, 0.5205, 0.6731], ["O", 0.935, 0.9129, 0.9593], ["O", 0.6799, 0.3212, 0.9602], ["O", 0.668, 0.8752, 0.9616], ["O", 0.1469, 0.0284, 0.8135], ["Be", 0.0814, 0.7455, 0.8936], ["O", 0.2958, 0.2946, 0.8838], ["O", 0.1322, 0.813, 0.9596], ["Be", 0.9652, 0.7888, 0.9455], ["Y", 0.4551, 0.8735, 0.7531], ["Y", 0.961, 0.3087, 0.6997], ["Be", 0.7756, 0.5525, 0.7999], ["Be", 0.2613, 0.4183, 0.8826], ["O", 0.4265, 0.4308, 0.8323], ["Be", 0.1369, 0.6843, 0.78], ["Y", 0.9235, 0.9247, 0.8216], ["O", 0.8459, 0.0418, 0.9151], ["O", 0.5213, 0.5207, 0.6721], ["O", 0.8534, 0.7081, 0.8152], ["Y", 0.2376, 0.9045, 0.8434], ["O", 0.1058, 0.6087, 0.9007], ["O", 0.178, 0.1742, 0.7531], ["Y", 0.2155, 0.2597, 0.8352], ["Be", 0.6809, 0.1829, 0.9493], ["Be", 0.3863, 0.2218, 0.8776], ["Y", 0.5915, 0.5129, 0.747], ["O", 0.686, 0.8108, 0.6722], ["Be", 0.0088, 0.1371, 0.7582], ["O", 0.8738, 0.3269, 0.7423], ["O", 0.4875, 0.9761, 0.6705], ["O", 0.9841, 0.3313, 0.918], ["O", 0.0258, 0.7377, 0.7081], ["Be", 0.8453, 0.7598, 0.8927], ["Y", 0.6149, 0.6382, 0.8402], ["Be", 0.8394, 0.3184, 0.8998], ["O", 0.2024, 0.827, 0.7629], ["O", 0.5229, 0.5452, 0.9599], ["Y", 0.46, 0.1323, 0.7006], ["O", 0.195, 0.4468, 0.8554], ["Be", 0.6368, 0.0113, 0.6848], ["Be", 0.7468, 0.4607, 0.9404], ["O", 0.9783, 0.7792, 0.9113], ["O", 0.3998, 0.7071, 0.7901], ["O", 0.3237, 0.1654, 0.9597], ["O", 0.5623, 0.8835, 0.9121], ["Be", 0.1387, 0.3925, 0.9319], ["Be", 0.6137, 0.7702, 0.9027], ["Be", 0.8021, 0.9009, 0.9408], ["Be", 0.7355, 0.3357, 0.8457], ["Be", 0.9964, 0.4983, 0.9239], ["O", 0.6387, 0.202, 0.8246], ["O", 0.6518, 0.0203, 0.7803], ["O", 0.2743, 0.4844, 0.9135], ["Be", 0.4702, 0.1647, 0.8217], ["O", 0.6888, 0.1765, 0.9114], ["O", 0.6257, 0.9626, 0.7169], ["O", 0.1877, 0.8184, 0.667], ["O", 0.5299, 0.0255, 0.9585], ["O", 0.7827, 0.1311, 0.672], ["Be", 0.3409, 0.8189, 0.6807], ["O", 0.4569, 0.3361, 0.7165], ["O", 0.1675, 0.3176, 0.9573], ["O", 0.2261, 0.9893, 0.714], ["O", 0.6169, 0.321, 0.6728], ["O", 0.1678, 0.6807, 0.8134], ["O", 0.7283, 0.757, 0.9198], ["Be", 0.9025, 0.1827, 0.9335], ["Be", 0.6943, 0.0339, 0.9012], ["Be", 0.081, 0.6718, 0.6839], ["O", 0.8656, 0.3155, 0.8636], ["O", 0.0344, 0.7203, 0.8582], ["O", 0.483, 0.6538, 0.7396], ["Be", 0.4991, 0.367, 0.6817], ["O", 0.0525, 0.5382, 0.958], ["O", 0.1656, 0.3396, 0.6736], ["Be", 0.3172, 0.711, 0.8175], ["O", 0.6961, 0.8617, 0.8143], ["Y", 0.3401, 0.5507, 0.7013], ["O", 0.8155, 0.1759, 0.9609], ["O", 0.7331, 0.0426, 0.8667], ["Be", 0.589, 0.2297, 0.8972], ["O", 0.4389, 0.1839, 0.9067], ["O", 0.9689, 0.129, 0.7199], ["O", 0.368, 0.144, 0.8488], ["O", 0.4825, 0.0926, 0.7463], ["Y", 0.0456, 0.5235, 0.8501], ["O", 0.0536, 0.5427, 0.7645], ["O", 0.6301, 0.4758, 0.9203], ["Be", 0.119, 0.8979, 0.6878], ["Y", 0.3888, 0.357, 0.9324], ["Be", 0.2123, 0.3315, 0.7617], ["O", 0.5168, 0.6725, 0.8793], ["Be", 0.8704, 0.6862, 0.7004], ["O", 0.8114, 0.6518, 0.6686], ["Be", 0.1709, 0.6926, 0.9544], ["O", 0.3, 0.7883, 0.7144], ["O", 0.7675, 0.6157, 0.8714], ["O", 0.8424, 0.4544, 0.9134], ["Be", 0.6796, 0.6658, 0.6805], ["Y", 0.3288, 0.997, 0.9354], ["O", 0.8594, 0.8751, 0.8692], ["O", 0.3777, 0.794, 0.8474], ["Y", 0.5771, 0.968, 0.8292], ["O", 0.6205, 0.5375, 0.7948], ["Be", 0.0516, 0.3981, 0.7584], ["Be", 0.8781, 0.6405, 0.8448], ["Y", 0.1806, 0.174, 0.7034], ["Be", 0.901, 0.4696, 0.7554], ["Y", 0.2809, 0.0597, 0.7729], ["Be", 0.6678, 0.612, 0.9402], ["O", 0.4647, 0.2583, 0.7929], ["O", 0.4032, 0.0005, 0.8072], ["O", 0.3445, 0.6892, 0.6674], ["O", 0.2558, 0.8728, 0.8941], ["Be", 0.4074, 0.5953, 0.7709], ["Y", 0.6586, 0.2279, 0.7754], ["Be", 0.5535, 0.8976, 0.9474], ["Y", 0.3424, 0.7062, 0.8953], ["O", 0.6445, 0.3396, 0.8727]]}, "definitions": "The barrier for holes is the channel's valence edge less the insulator's, and that for electrons is the insulator's conduction edge less the channel's. By our own rule, the glass's valence edge passes over one filled level for every 20 anions, which in oxides usually puts it 0.2 to 0.7 eV under the highest, and with nitrogen can put it further. Its conduction edge passes over up to as many empty levels that are spread over fewer than ten atoms.", "run_times": ["r²SCAN and HSE06 on the channel's crystal (4 atoms): 11 s on 16 vCPUs (Intel Xeon).", "melt, quench and vibrations of the glass with PET-MAD, 6 runs (129 atoms): 2,192 to 3,341 s each on 4 vCPUs (AMD EPYC).", "r²SCAN relaxation of the glass in the DFT code, 6 runs (129 atoms): 73 to 225 s each on 16 vCPUs (AMD EPYC, Intel Xeon).", "levels of the glass in the DFT code, once with HSE06 and twice with dielectric-dependent PBE0, 6 runs (129 atoms): 179 to 435 s each on 16 vCPUs (AMD EPYC, Intel Xeon).", "melt and quench of the insulator on the channel with PET-MAD, 10 runs (306 atoms): 1,515 to 4,765 s each on 16 vCPUs (AMD EPYC).", "r²SCAN relaxation of the stack in the DFT code, 10 runs (396 atoms): 305 to 445 s each on 16 vCPUs (AMD EPYC)."]}